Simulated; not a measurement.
{"material": "amorphous SiO₂/largely crystalline HfO₂ with an oxide layer of 75% Nd and 25% Dy", "family": "dipole layers between amorphous silica and largely crystalline hafnia", "design": {"dopant": "Dy", "codopant": "Nd", "share": 75}, "added_cations_1e14_per_cm2": {"Dy": 1.81, "Nd": 5.44}, "method": "Learned potentials made this structure. NEP89 quenched the two films, and PET-MAD relaxed them, and then, with every mass set to 25 u, melted the middle of the stack at 5000 K, held it at 3200 K for 4.5 ps, cooled it to 1400 K in 9 ps and then to 100 K, and relaxed it. r²SCAN in our DFT code at 500 eV (PAW, Γ point, dipole correction) then relaxed it for up to 12 steps, towards 0.12 eV/Å. Atoms tagged 0 stayed where the potentials put them, and those tagged 2 moved as one body. The undoped stacks' and crystalline oxides' values were calculated beforehand in our DFT code, with the same PAW files. A threshold shift is the vacuum step of a blank, which is the same stack with a layer of HfO₂, less this stack's. The learned potential is poor for open 4f shells, so it melted Y in place of Dy, and only the DFT relaxation tells the two apart. There Dy is trivalent, with its 4f electrons held in the core, so their levels are left out of the gap. The learned potential is poor for open 4f shells, so it melted La in place of Nd, and only the DFT relaxation tells the two apart. There Nd is trivalent, with its 4f electrons held in the core, so their levels are left out of the gap.", "check_against_measurements": "This method missed its check: for six elements, differences between mean shifts were 0.32 V off, where 0.25 was allowed and predicting no change gives 0.44. That supports a large change's direction, and not its size. The other quantities are unchecked. Measured with Dy alone, in other stacks: about −0.25 V from a 1 nm cap, of which an unknown share reached the interface (Van Elshocht et al., Journal of Vacuum Science and Technology B 27, 209, 2009). No measured shift was compared for Nd.", "limits": "There is no silicon channel, gate metal or fixed charge, and the layer was put at the interface by hand. The potentials have no explicit long-range electrostatics. PET-MAD's energies favour large dipoles more than r²SCAN's do, so it probably exaggerates differences between layers. The slab's free faces can set its gap. The melt's height is fixed by an assumed volume for each oxide, which the added thickness mostly repeats.", "note": "This is one small glass. Its step scatters from glass to glass by 0.6 to 1.2 V, depending on the layer, so only the mean of many is a prediction. A state's shares are as our DFT code divides it among the atoms, and another division would give other shares.", "caution": "Some of these results are doubtful; see the notes after them.", "zero_of_the_shifts": "The blank only adds HfO₂ to HfO₂, which should shift nothing, yet its vacuum step lies 0.26 ± 0.05 V from that of the stack with no layer, for an unknown cause. So the zero of these shifts is unsure by about that much, and those from the blank were mostly more negative than the measured ones.", "threshold_shift_of_all_cells_V": {"mean": -0.584, "standard_error": 0.072, "cells": 128, "mean_from_the_stack_with_no_layer": -0.319}, "r2SCAN": {"vacuum_step_hafnia_less_silica_eV": 0.829, "slab_gap_eV": 4.198, "highest_filled_state_shares": {"Si": 0.0, "O": 0.95, "Hf": 0.04, "Nd": 0.01, "Dy": 0.0}, "lowest_empty_state_shares": {"Si": 0.12, "O": 0.57, "Hf": 0.14, "Nd": 0.16, "Dy": 0.01}, "threshold_shift_V": -1.225, "largest_force_left_eV_per_angstrom": 0.059, "dopants": {"Dy": {"effective_coordination_number": 5.97, "oxygen_bond_angstrom": 2.303, "share_of_its_oxygens_on_Si": 0.55, "share_of_its_oxygens_on_Hf": 0.55}, "Nd": {"effective_coordination_number": 5.55, "oxygen_bond_angstrom": 2.403, "share_of_its_oxygens_on_Si": 0.47, "share_of_its_oxygens_on_Hf": 0.57}}, "Si_O_Si_bridges": 41, "oxygens_on_one_Si": 14, "O_O_bonds": 0}, "structure_from_the_learned_potentials": {"cell_angstrom": [10.5, 10.5, 30.0], "elements": "Si O O Si Si Si Si O O Si Si O Si O O O O O O Si O O Si O O O O Si O Si O Si O O O O O O Si O O O Si O Si O Si Si O Si O Si Si O O Si O O O O O O O Si O Si O O O O O O O O O O Hf O O O O O O Hf Hf O Hf Hf Hf Hf O Hf O O Hf Hf Hf O O O O O O Hf Hf O O O O O O O Hf O O Hf O O O O O Hf O Hf O O O O O O O Hf O Hf O Hf Hf O O O Hf O Hf Hf O Nd Nd O O O Nd Dy Nd O O O Nd O O Nd O Dy O O", "tags": "11100111110010101000110110011010100010101011100001110010100110110111010111121121121111111211121121112122112111212211122121112212122112112111221111111111111111111111", "positions_angstrom": [[0.833, 0.74, 14.56], [4.488, 4.594, 10.394], [3.216, 8.834, 12.041], [3.596, 3.694, 6.459], [5.059, 10.08, 8.279], [6.611, 1.081, 14.515], [3.564, 5.787, 10.94], [9.464, 0.761, 11.892], [3.713, 5.76, 12.577], [1.619, 8.866, 12.458], [6.963, 6.134, 8.046], [6.933, 4.547, 8.337], [0.19, 0.329, 10.962], [4.485, 0.013, 5.069], [6.725, 10.169, 15.269], [4.47, 0.942, 7.583], [10.465, 4.481, 11.416], [0.477, 1.61, 7.726], [4.698, 9.013, 7.131], [1.615, 8.083, 6.918], [7.231, 2.273, 15.45], [10.257, 5.84, 9.181], [4.222, 6.594, 6.412], [2.714, 3.365, 12.439], [8.003, 3.312, 10.711], [10.227, 4.294, 7.068], [6.672, 10.283, 8.446], [4.292, 8.634, 10.879], [5.021, 1.621, 14.483], [5.058, 1.201, 6.066], [1.777, 4.981, 14.283], [3.952, 9.093, 5.668], [9.917, 0.147, 9.526], [4.401, 7.62, 5.131], [2.312, 8.982, 5.709], [0.42, 6.954, 6.846], [0.914, 9.407, 11.09], [8.428, 6.353, 7.344], [4.402, 3.267, 9.484], [5.656, 6.439, 7.154], [1.242, 1.539, 11.173], [4.059, 3.789, 8.007], [2.735, 1.992, 11.601], [3.43, 2.189, 10.167], [7.267, 3.267, 9.312], [4.502, 2.638, 5.615], [7.608, 0.792, 7.547], [0.862, 3.185, 7.543], [8.03, 2.126, 8.418], [7.024, 7.455, 11.043], [2.361, 1.277, 14.934], [0.742, 4.87, 10.064], [9.959, 5.845, 7.585], [2.048, 3.235, 6.443], [6.904, 6.345, 12.19], [10.395, 0.1, 7.98], [6.896, 6.983, 9.463], [1.39, 3.783, 8.97], [3.802, 5.15, 5.811], [4.347, 9.756, 9.687], [5.846, 8.659, 11.404], [8.996, 0.065, 7.118], [7.18, 1.201, 13.02], [3.681, 0.674, 14.15], [0.916, 9.347, 7.719], [3.088, 4.512, 13.522], [5.83, 2.514, 9.56], [8.33, 8.378, 11.289], [6.688, 1.162, 6.231], [2.042, 5.717, 10.495], [2.917, 7.122, 7.327], [4.13, 7.151, 10.289], [5.65, 6.293, 18.714], [1.57, 3.469, 20.246], [10.045, 9.217, 18.075], [6.812, 0.292, 24.931], [8.518, 5.577, 16.056], [1.922, 4.693, 17.744], [8.742, 6.069, 23.291], [1.356, 7.055, 17.9], [0.918, 8.409, 20.383], [10.006, 4.028, 22.55], [9.09, 10.252, 20.31], [5.449, 4.381, 19.291], [1.269, 5.95, 15.933], [10.35, 5.567, 19.936], [7.175, 10.055, 19.9], [5.096, 7.239, 20.4], [0.293, 2.401, 21.621], [5.34, 5.869, 23.801], [9.148, 7.567, 21.082], [5.747, 2.253, 21.819], [6.704, 9.358, 18.128], [3.652, 9.46, 23.759], [10.452, 0.512, 18.8], [10.382, 5.985, 21.976], [7.678, 7.647, 22.585], [4.312, 2.966, 20.417], [6.411, 1.353, 19.919], [8.726, 3.944, 17.833], [6.724, 4.87, 24.775], [1.066, 7.459, 12.872], [0.444, 7.57, 23.055], [5.572, 9.911, 23.741], [2.582, 9.358, 19.846], [6.539, 8.514, 20.977], [7.486, 2.735, 22.841], [6.07, 6.272, 21.939], [6.558, 4.948, 15.854], [3.513, 7.999, 21.374], [2.064, 2.532, 22.676], [1.072, 0.6, 20.618], [2.816, 0.604, 22.504], [6.138, 7.939, 23.911], [4.326, 4.234, 14.531], [10.192, 7.419, 18.972], [6.339, 3.181, 17.941], [6.457, 0.324, 22.124], [4.698, 4.156, 22.778], [8.627, 1.069, 17.926], [3.586, 6.6, 24.303], [3.009, 4.165, 21.638], [3.369, 6.651, 16.11], [0.188, 4.08, 18.576], [8.621, 9.326, 23.202], [9.965, 0.86, 22.646], [10.34, 0.253, 15.745], [8.977, 2.456, 24.88], [3.777, 5.501, 20.147], [1.913, 5.695, 22.268], [4.532, 1.346, 23.327], [3.345, 6.18, 18.005], [9.704, 2.561, 19.929], [8.254, 0.985, 23.762], [4.52, 1.5, 17.01], [10.263, 9.387, 21.904], [8.378, 4.112, 23.976], [0.609, 2.19, 17.76], [3.703, 0.214, 20.791], [10.394, 4.54, 16.372], [2.536, 7.728, 23.059], [1.531, 9.659, 22.807], [7.85, 2.598, 19.094], [5.393, 3.249, 16.122], [8.785, 6.85, 17.646], [8.563, 9.023, 16.323], [2.943, 2.22, 18.458], [10.175, 6.924, 15.302], [4.003, 9.705, 14.667], [3.87, 8.167, 18.804], [9.48, 6.576, 12.975], [9.452, 2.387, 16.109], [7.473, 0.133, 11.06], [4.252, 4.284, 17.561], [0.021, 2.076, 14.084], [3.5, 0.907, 12.524], [5.616, 6.41, 14.329], [1.183, 10.023, 13.532], [7.649, 7.178, 14.984], [4.725, 9.738, 16.883], [6.907, 3.782, 20.504], [9.225, 3.046, 12.538], [2.143, 10.452, 18.26], [8.848, 4.594, 14.115]]}, "structure_after_r2SCAN": {"cell_angstrom": [10.5, 10.5, 30.0], "elements": "Si O O Si Si Si Si O O Si Si O Si O O O O O O Si O O Si O O O O Si O Si O Si O O O O O O Si O O O Si O Si O Si Si O Si O Si Si O O Si O O O O O O O Si O Si O O O O O O O O O O Hf O O O O O O Hf Hf O Hf Hf Hf Hf O Hf O O Hf Hf Hf O O O O O O Hf Hf O O O O O O O Hf O O Hf O O O O O Hf O Hf O O O O O O O Hf O Hf O Hf Hf O O O Hf O Hf Hf O Nd Nd O O O Nd Dy Nd O O O Nd O O Nd O Dy O O", "tags": "11100111110010101000110110011010100010101011100001110010100110110111010111121121121111111211121121112122112111212211122121112212122112112111221111111111111111111111", "positions_angstrom": [[0.978, 0.726, 14.438], [4.563, 4.592, 10.354], [3.344, 8.766, 12.033], [3.596, 3.694, 6.459], [5.059, 10.08, 8.279], [6.749, 1.061, 14.294], [3.654, 5.808, 10.87], [9.572, 0.643, 11.922], [3.834, 5.796, 12.498], [1.726, 8.838, 12.346], [6.963, 6.134, 8.046], [6.933, 4.547, 8.337], [0.291, 0.33, 10.945], [4.485, 0.013, 5.069], [6.904, 10.17, 15.078], [4.47, 0.942, 7.583], [10.534, 4.561, 11.408], [0.477, 1.61, 7.726], [4.698, 9.013, 7.131], [1.615, 8.083, 6.918], [7.436, 2.273, 15.155], [10.296, 5.867, 9.167], [4.222, 6.594, 6.412], [2.84, 3.377, 12.353], [8.101, 3.369, 10.661], [10.227, 4.294, 7.068], [6.672, 10.283, 8.446], [4.393, 8.623, 10.85], [5.156, 1.596, 14.324], [5.058, 1.201, 6.066], [1.967, 4.991, 14.2], [3.952, 9.093, 5.668], [9.934, 0.15, 9.533], [4.401, 7.62, 5.131], [2.312, 8.982, 5.709], [0.42, 6.954, 6.846], [1.142, 9.475, 10.951], [8.428, 6.353, 7.344], [4.447, 3.258, 9.466], [5.656, 6.439, 7.154], [1.255, 1.618, 11.138], [4.059, 3.789, 8.007], [2.786, 1.996, 11.538], [3.454, 2.171, 10.09], [7.295, 3.282, 9.315], [4.502, 2.638, 5.615], [7.608, 0.792, 7.547], [0.862, 3.185, 7.543], [8.03, 2.126, 8.418], [7.104, 7.432, 11.012], [2.508, 1.239, 14.82], [0.8, 4.914, 10.044], [9.959, 5.845, 7.585], [2.048, 3.235, 6.443], [6.961, 6.319, 12.137], [10.395, 0.1, 7.98], [6.937, 7.001, 9.433], [1.39, 3.783, 8.97], [3.802, 5.15, 5.811], [4.357, 9.761, 9.68], [5.967, 8.678, 11.319], [8.996, 0.065, 7.118], [7.194, 1.149, 12.762], [3.817, 0.643, 14.028], [0.916, 9.347, 7.719], [3.256, 4.518, 13.424], [5.873, 2.513, 9.561], [8.446, 8.306, 11.253], [6.688, 1.162, 6.231], [2.137, 5.74, 10.403], [2.917, 7.122, 7.327], [4.24, 7.159, 10.212], [5.888, 6.315, 18.437], [1.854, 3.53, 19.976], [10.275, 9.272, 17.823], [7.092, 0.348, 24.66], [8.68, 5.638, 15.945], [2.164, 4.818, 17.517], [9.022, 6.124, 23.019], [1.635, 7.184, 17.638], [1.181, 8.508, 20.11], [10.286, 4.084, 22.278], [9.371, 10.309, 20.058], [5.69, 4.403, 19.036], [1.449, 6.087, 15.753], [10.65, 5.647, 19.669], [7.46, 10.125, 19.645], [5.386, 7.291, 20.132], [0.575, 2.455, 21.358], [5.62, 5.925, 23.529], [9.432, 7.622, 20.814], [6.021, 2.319, 21.565], [6.988, 9.413, 17.87], [3.932, 9.516, 23.487], [10.717, 0.565, 18.52], [10.664, 6.032, 21.716], [7.958, 7.703, 22.313], [4.565, 3.0, 20.155], [6.698, 1.421, 19.691], [8.964, 4.019, 17.617], [7.004, 4.926, 24.503], [1.103, 7.441, 12.662], [0.724, 7.625, 22.783], [5.852, 9.967, 23.469], [2.863, 9.41, 19.577], [6.831, 8.568, 20.694], [7.766, 2.791, 22.57], [6.342, 6.332, 21.665], [6.745, 4.959, 15.694], [3.79, 8.046, 21.091], [2.344, 2.588, 22.404], [1.373, 0.704, 20.321], [3.096, 0.659, 22.232], [6.418, 7.995, 23.639], [4.53, 4.217, 14.369], [10.449, 7.508, 18.742], [6.619, 3.21, 17.701], [6.737, 0.38, 21.852], [4.978, 4.211, 22.506], [8.872, 1.151, 17.7], [3.865, 6.656, 24.031], [3.285, 4.225, 21.381], [3.712, 6.697, 15.855], [0.46, 4.145, 18.334], [8.9, 9.382, 22.93], [10.244, 0.916, 22.374], [10.446, 0.285, 15.601], [9.257, 2.512, 24.609], [4.051, 5.564, 19.901], [2.193, 5.75, 21.997], [4.812, 1.402, 23.056], [3.624, 6.23, 17.752], [9.979, 2.63, 19.684], [8.534, 1.04, 23.49], [4.779, 1.517, 16.874], [10.538, 9.442, 21.661], [8.658, 4.167, 23.704], [0.876, 2.266, 17.499], [3.981, 0.268, 20.512], [10.611, 4.678, 16.213], [2.815, 7.783, 22.787], [1.811, 9.714, 22.535], [8.116, 2.674, 18.883], [5.611, 3.227, 15.943], [8.976, 6.945, 17.482], [8.713, 9.049, 16.153], [3.16, 2.244, 18.284], [10.319, 7.018, 15.114], [4.172, 9.685, 14.538], [4.171, 8.251, 18.52], [9.526, 6.576, 12.92], [9.633, 2.469, 15.906], [7.662, 0.015, 10.949], [4.451, 4.248, 17.369], [0.224, 2.086, 13.934], [3.553, 0.877, 12.412], [5.722, 6.384, 14.263], [1.296, 9.982, 13.433], [7.81, 7.21, 14.828], [4.966, 9.801, 16.698], [7.159, 3.863, 20.262], [9.346, 3.046, 12.465], [2.422, 10.503, 17.988], [9.035, 4.565, 14.036]]}, "notes_on_the_results": {"known_limit": "Where our DFT code holds a lanthanide's 4f shell in the core, it uses pslibrary's PAW files with an added f projector. That projector was set by agreement with VASP, so a repeat in VASP isn't wholly independent. "}, "run_times": ["melt and quench of 2 cells with the learned potential PET-MAD, 64 runs (164 atoms): 2,217 to 6,336 s each on 4 vCPUs (AMD EPYC, Intel Xeon).", "r²SCAN relaxation in our DFT code, 128 runs (164 atoms): 153 to 1,060 s each on 16 vCPUs (AMD EPYC, Intel Xeon).", "HSE06 single point in our DFT code, 4 runs (164 atoms): 430 to 1,171 s each on 16 vCPUs (AMD EPYC, Intel Xeon)."]}